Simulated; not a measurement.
{"series": "Ions by the loss of Me from Ru(EtCp)Me(CO)ₙ, in the gas", "what_changes": "the number of CO ligands, n", "about": "These values are gathered from the members' own records, and the series may have further members that aren't given here. A pair of members is compared in the methods that have both. The methods disagree on it if two put it in opposite orders, each by more than any stated margin, and it's otherwise too close to tell if one is within that margin. Signs are counted likewise. A percentage is null where the mean size is within the margin. Agreement between methods doesn't show that they're right.", "quantities": [{"quantity": "the threshold at 0 K of dissociative attachment, with the electron on what is lost, in eV", "methods_and_checks": ["A threshold is the least energy that an electron has to bring for the parts at rest, with no barrier or resonance calculated, and a negative one means that the step gives out energy. Single points in PySCF, in a triple-zeta basis with diffuse functions (quadruple zeta for CCSD(T)), on ωB97X-D3(BJ) structures, with a shared spin–orbit shift and, unless the value is vertical, zero-point energy. A member may never have been made. Each ion has the lowest form that any start reached. Other isomers weren't searched for, and may lie lower. Thresholds of attachment aren't checked against measurements."], "members": [{"member": "e⁻ + Ru(EtCp)Me → Ru(EtCp) + CH3⁻", "ωB97M-V": 2.91, "PBE0-D3(BJ)": 3.01, "r²SCAN-D4": 3.07, "B2GP-PLYP-D3(BJ)": 3.07}, {"member": "e⁻ + Ru(EtCp)Me(CO) → Ru(EtCp)(CO) + CH3⁻", "ωB97M-V": 2.47, "PBE0-D3(BJ)": 2.54, "r²SCAN-D4": 2.52, "B2GP-PLYP-D3(BJ)": 2.66}, {"member": "e⁻ + Ru(EtCp)Me(CO)2 → Ru(EtCp)(CO)2 + CH3⁻", "ωB97M-V": 2.29, "PBE0-D3(BJ)": 2.34, "r²SCAN-D4": 2.28, "B2GP-PLYP-D3(BJ)": 2.46}], "agreement": {"margin": 0.05, "all methods": {"on_each_member's_sign": {"agree": 3, "disagree": 0}, "on_each_pair's_order": {"agree": 3, "disagree": 0}}, "PBE0-D3(BJ) against ωB97M-V": {"on_each_member's_sign": {"agree": 3, "disagree": 0}, "on_each_pair's_order": {"agree": 3, "disagree": 0}, "mean_difference": 0.0733, "mean_absolute_difference_as_percent_of_the_mean_size": 2.9, "mean_absolute_difference_in_changes_between_members_as_percent_of_their_mean_size": 8.1}, "r²SCAN-D4 against ωB97M-V": {"on_each_member's_sign": {"agree": 3, "disagree": 0}, "on_each_pair's_order": {"agree": 3, "disagree": 0}, "mean_difference": 0.0667, "mean_absolute_difference_as_percent_of_the_mean_size": 2.9, "mean_absolute_difference_in_changes_between_members_as_percent_of_their_mean_size": 27.4}, "B2GP-PLYP-D3(BJ) against ωB97M-V": {"on_each_member's_sign": {"agree": 3, "disagree": 0}, "on_each_pair's_order": {"agree": 3, "disagree": 0}, "mean_difference": 0.173, "mean_absolute_difference_as_percent_of_the_mean_size": 6.8, "mean_absolute_difference_in_changes_between_members_as_percent_of_their_mean_size": 4.8}}}, {"quantity": "the threshold at 0 K of dissociative ionisation, in eV", "methods_and_checks": ["A threshold is the least energy that an electron has to bring for the parts at rest, with no barrier or resonance calculated, and a negative one means that the step gives out energy. Single points in PySCF, in a triple-zeta basis with diffuse functions (quadruple zeta for CCSD(T)), on ωB97X-D3(BJ) structures, with a shared spin–orbit shift and, unless the value is vertical, zero-point energy. A member may never have been made. Each ion has the lowest form that any start reached. Other isomers weren't searched for, and may lie lower. The check that follows covers only the members that are marked as within it. On 16 measured thresholds of dissociative ionisation (of halomethanes, three hydrides and three carbonyls), ωB97M-V is off by a mean of 0.25 eV (2.1%), which passes the limit of 3% that was set beforehand, as do its trends."], "members": [{"member": "e⁻ + Ru(EtCp)Me → Ru(EtCp)⁺ + CH3 + 2 e⁻", "ωB97M-V": 8.49, "PBE0-D3(BJ)": 8.44, "r²SCAN-D4": 8.46, "B2GP-PLYP-D3(BJ)": 8.41}, {"member": "e⁻ + Ru(EtCp)Me(CO) → Ru(EtCp)(CO)⁺ + CH3 + 2 e⁻", "ωB97M-V": 8.73, "PBE0-D3(BJ)": 8.75, "r²SCAN-D4": 8.77, "B2GP-PLYP-D3(BJ)": 8.78}, {"member": "e⁻ + Ru(EtCp)Me(CO)2 → Ru(EtCp)(CO)2⁺ (rearranged) + CH3 + 2 e⁻", "note": "Ru(EtCp)(CO)2⁺ has 1 new Ru–H contact at a bonding distance (2.02 Å). So this value isn't comparable with an intact ion's.", "ωB97M-V": 8.88, "PBE0-D3(BJ)": 8.95, "r²SCAN-D4": 8.94, "B2GP-PLYP-D3(BJ)": 9.03}], "agreement": {"margin": 0.05, "all methods": {"on_each_member's_sign": {"agree": 3, "disagree": 0}, "on_each_pair's_order": {"agree": 3, "disagree": 0}}, "PBE0-D3(BJ) against ωB97M-V": {"on_each_member's_sign": {"agree": 3, "disagree": 0}, "on_each_pair's_order": {"agree": 3, "disagree": 0}, "mean_difference": 0.0133, "mean_absolute_difference_as_percent_of_the_mean_size": 0.5, "mean_absolute_difference_in_changes_between_members_as_percent_of_their_mean_size": 30.8}, "r²SCAN-D4 against ωB97M-V": {"on_each_member's_sign": {"agree": 3, "disagree": 0}, "on_each_pair's_order": {"agree": 3, "disagree": 0}, "mean_difference": 0.0233, "mean_absolute_difference_as_percent_of_the_mean_size": 0.5, "mean_absolute_difference_in_changes_between_members_as_percent_of_their_mean_size": 23.1}, "B2GP-PLYP-D3(BJ) against ωB97M-V": {"on_each_member's_sign": {"agree": 3, "disagree": 0}, "on_each_pair's_order": {"agree": 3, "disagree": 0}, "mean_difference": 0.04, "mean_absolute_difference_as_percent_of_the_mean_size": 1.1, "mean_absolute_difference_in_changes_between_members_as_percent_of_their_mean_size": 59.0}}}, {"quantity": "the threshold at 0 K of dissociative attachment, with the electron on what remains, in eV", "methods_and_checks": ["A threshold is the least energy that an electron has to bring for the parts at rest, with no barrier or resonance calculated, and a negative one means that the step gives out energy. Single points in PySCF, in a triple-zeta basis with diffuse functions (quadruple zeta for CCSD(T)), on ωB97X-D3(BJ) structures, with a shared spin–orbit shift and, unless the value is vertical, zero-point energy. A member may never have been made. Each ion has the lowest form that any start reached. Other isomers weren't searched for, and may lie lower. Thresholds of attachment aren't checked against measurements."], "members": [{"member": "e⁻ + Ru(EtCp)Me → Ru(EtCp)⁻ + CH3", "note": "The methods disagree on the spin of Ru(EtCp)⁻: the quintet is lower in ωB97M-V, by up to 0.06 eV. The relaxed Ru(EtCp)⁻ is taken as the triplet in every method.", "ωB97M-V": 2.59, "PBE0-D3(BJ)": 2.42, "r²SCAN-D4": 2.28, "B2GP-PLYP-D3(BJ)": 2.52}, {"member": "e⁻ + Ru(EtCp)Me(CO) → Ru(EtCp)(CO)⁻ + CH3", "ωB97M-V": 1.46, "PBE0-D3(BJ)": 1.3, "r²SCAN-D4": 1.11, "B2GP-PLYP-D3(BJ)": 1.26}, {"member": "e⁻ + Ru(EtCp)Me(CO)2 → Ru(EtCp)(CO)2⁻ + CH3", "ωB97M-V": 0.65, "PBE0-D3(BJ)": 0.54, "r²SCAN-D4": 0.34, "B2GP-PLYP-D3(BJ)": 0.31}], "agreement": {"margin": 0.05, "all methods": {"on_each_member's_sign": {"agree": 3, "disagree": 0}, "on_each_pair's_order": {"agree": 3, "disagree": 0}}, "PBE0-D3(BJ) against ωB97M-V": {"on_each_member's_sign": {"agree": 3, "disagree": 0}, "on_each_pair's_order": {"agree": 3, "disagree": 0}, "mean_difference": -0.147, "mean_absolute_difference_as_percent_of_the_mean_size": 9.4, "mean_absolute_difference_in_changes_between_members_as_percent_of_their_mean_size": 3.1}, "r²SCAN-D4 against ωB97M-V": {"on_each_member's_sign": {"agree": 3, "disagree": 0}, "on_each_pair's_order": {"agree": 3, "disagree": 0}, "mean_difference": -0.323, "mean_absolute_difference_as_percent_of_the_mean_size": 20.6, "mean_absolute_difference_in_changes_between_members_as_percent_of_their_mean_size": 2.1}, "B2GP-PLYP-D3(BJ) against ωB97M-V": {"on_each_member's_sign": {"agree": 3, "disagree": 0}, "on_each_pair's_order": {"agree": 3, "disagree": 0}, "mean_difference": -0.203, "mean_absolute_difference_as_percent_of_the_mean_size": 13.0, "mean_absolute_difference_in_changes_between_members_as_percent_of_their_mean_size": 13.9}}}]}